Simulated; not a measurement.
{"formula": "CuInHfTe2S", "space_group": "Cmcm", "property": "Bader charges", "method": {"name": "r²SCAN, with Bader's analysis of the density", "program": "our DFT code", "known_error": "In our tests on over 100 crystals, our DFT code's and VASP's mean charges of an element differed by 0.01 e in the median, and by about 0.3 e at most, in perchlorates, where our DFT code's match a calculation with all the electrons."}, "notes": ["A Bader charge is not an oxidation state: in a salt it's usually smaller, and in an alloy it also counts how the atoms share the space.", "Our own script averages the atoms' charges, and gives any maximum of the density on a bond between two like atoms of a non-metal or metalloid to those atoms.", "The values leave out spin–orbit coupling.", "The remaining notes are on the crystal's structure and ground state.", "r²SCAN puts Cu's and Ag's filled d levels too high, so such a compound's gap is typically 0.6 to 1.1 eV too narrow, and can close."], "values": {"mean_charges_e": {"Cu": 0.3, "In": 0.66, "Hf": 1.93, "Te": -0.86, "S": -1.16}, "mean_basin_volumes_Å3": {"Cu": 13.6, "In": 26.7, "Hf": 14.1, "Te": 35.9, "S": 23.6}}, "structure": {"cell": {"a": 3.958, "b": 15.112, "c": 10.024}, "sites": [["Cu", "4c", 0, 0.4738, 0.25], ["In", "4c", 0, 0.7195, 0.25], ["Hf", "4a", 0, 0, 0], ["Te", "8f", 0, 0.3645, 0.0514], ["S", "4c", 0, 0.0541, 0.25]], "relaxed_in": "r²SCAN", "starting_structure": "a calculated one from the Open Quantum Materials Database"}, "ground_state": {"method": "r²SCAN", "program": "our DFT code", "energy_above_hull_meV_per_atom": 118, "magnetic_order": "none"}, "run_times": {"this_property": ["Our DFT code, r²SCAN single point with Bader charges (12 atoms, 120 k-points): 33 s on 4 vCPUs (AMD EPYC)."]}}